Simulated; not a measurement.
{"formula": "AgMoO2(PO4)", "space_group": "P2_1/c", "property": "point defect", "of": {"defect": "Nb on Mo's site", "site": ["Mo", "4e", 0.3759, 0.6019, 0.1311]}, "method": {"name": "DD-RSH-CAM supercell at one k-point, with the atoms held where r²SCAN left them after a search in PBEsol, and corrected for its size", "program": "VASP 6.6.1, with our DFT code for the band gap and the permittivities, and pydefect 0.10.1 for the correction", "known_error": "Four deep acceptors' levels were 0.4 to 1.2 eV deeper than measured."}, "notes": ["Charges from +1 to −1 were calculated, in a supercell of 144 atoms whose images lie 12.7 Å apart. There, at one mean-value k-point, away from Γ, VASP relaxed eleven defect structures with PBEsol, and then, with r²SCAN, the best at each charge that the defect held. A relaxation stops, often at its first step in the second functional, once it is predicted to gain under 4 meV more in the first or 8 meV in the second, and that gain is counted. One that runs out of steps may have up to 50 meV left. The size correction (after Kumagai and Oba) uses a static permittivity of 12.9 to 18.3 by axis. Of two sites it is on the one that is lowest at a charge of −1, by 0.15 eV in PBEsol. Its other charges were started only there, and on another site its levels may differ.", "VASP then ran DD-RSH-CAM on four of the defect's structures and on the perfect cell, with the atoms held. Those are the states that were stable in r²SCAN or might become so, with any other spin that lay lowest in PBEsol but that neither of the two could hold, and the hybrid hasn't tested any other charge. The valence-band top is the perfect cell's highest level, moved by r²SCAN's step from its k-point to the true top, and the gap of 4.8 eV is DD-RSH-CAM's by our DFT code. DD-RSH-CAM's share of exact exchange falls from 100% at short range to 23% at long range, which is the inverse of the crystal's electronic permittivity, and is half way between at 0.4 Å. Where a band edge is made of d levels whose shell isn't full, DD-RSH-CAM's gap can be far too wide: by 1 to 3 eV in the monoxides from MnO to NiO (Liu et al., 2020, J. Phys.: Condens. Matter 32, 015502). In our tests it is 0.7 eV too wide in TiO₂, whose shell is empty, and in LiCoO₂, whose cobalt has no moment, it is 6.5 eV where HSE06 gives 4.2.", "Where Nb has a partly filled d or f shell, its levels are less sure, since its structures and spins come from semilocal functionals, and a hybrid too can misplace such a shell.", "This Nb has no valence electron left to give once the defect's charge is −1, so at +1 the further holes are on the host's atoms. Only the nearest neighbours are listed, so longer bonds may be left out.", "The remaining notes are on the crystal's structure and ground state.", "r²SCAN puts Cu's and Ag's filled d levels too high, so such a compound's gap is typically 0.8 to 1.5 eV too narrow, and can close."], "caution": "Some of these results are doubtful; see the notes after them.", "values": {"host_band_gap_eV": 4.83, "stable_charges": [1, 0, -1], "further_charges_may_be_stable": true, "transition_levels": [{"charges": "+1/0", "above_valence_band_eV": 1.8, "below_conduction_band_eV": 3.02}, {"charges": "0/-1", "above_valence_band_eV": 1.88, "below_conduction_band_eV": 2.95}]}, "structure": {"cell": {"a": 6.346, "b": 11.924, "c": 13.408, "beta": 115.66}, "sites": [["Ag", "4e", 0.0829, 0.213, 0.1255], ["Ag", "4e", 0.3725, 0.7019, 0.8587], ["Mo", "4e", 0.1438, 0.1014, 0.8851], ["Mo", "4e", 0.3759, 0.6019, 0.1311], ["P", "4e", 0.1897, 0.1129, 0.4356], ["P", "4e", 0.3663, 0.5414, 0.6233], ["O", "4e", 0.0373, 0.1644, 0.7556], ["O", "4e", 0.0626, 0.5683, 0.1208], ["O", "4e", 0.1072, 0.9613, 0.8581], ["O", "4e", 0.1492, 0.6164, 0.5959], ["O", "4e", 0.1957, 0.2374, 0.4656], ["O", "4e", 0.2741, 0.6752, 0.0078], ["O", "4e", 0.2918, 0.0704, 0.0624], ["O", "4e", 0.2955, 0.096, 0.3526], ["O", "4e", 0.3342, 0.0509, 0.5429], ["O", "4e", 0.444, 0.7037, 0.2316], ["O", "4e", 0.4765, 0.1083, 0.9174], ["O", "4e", 0.4961, 0.5248, 0.7476]], "relaxed_in": "r²SCAN", "starting_structure": "a calculated one from the Materials Project"}, "ground_state": {"method": "r²SCAN", "program": "our DFT code", "energy_above_hull_meV_per_atom": 0, "magnetic_order": "none"}, "notes_on_the_results": {"notes": ["As the Fermi level rises through the gap, the defect's charge goes from +1 to 0, then −1. (+1/0) lies 1.80 eV above the valence-band top and 3.02 eV below the conduction-band bottom. (0/−1) lies 1.88 eV above the valence-band top and 2.95 eV below the conduction-band bottom.", "Counting from the valence-band top, the study from r²SCAN's energies, in HSE06's gap of 3.4 eV, has (0/−1) at 1.21 eV. That puts (0/−1) 2.15 eV below HSE06's conduction-band bottom. That study's energy at a charge of 0 isn't plain r²SCAN's, whose self-interaction tends to spread a carrier. The trapped hole's energy is taken from its orbital, as calculated in the same structure without that carrier.", "At a charge of −1, it has 6 O at 1.82 to 2.22 Å, where Mo had 6 O at 1.72 to 2.13 Å. At a charge of 0, with one unpaired electron and 78% of the atoms' spin on one O and one Ag, it has 5 O at 1.80 to 2.13 Å, where Mo had 5 O at 1.72 to 2.13 Å. At a charge of +1, it has 6 O at 1.93 to 2.03 Å, where Mo had 6 O at 1.72 to 2.13 Å, and lies 0.5 Å off the site, and one Ag atom has moved 1.0 Å away from the defect's site, and two O have formed a bond of 1.52 Å.", "At a charge of 0, DD-RSH-CAM leaves a force of 2.8 eV/Å, net of any in the perfect cell, on an atom, so that state might gain up to some tenths of an eV by relaxing. With self-interaction taken out, the study in r²SCAN traps a hole 1.21 eV from the valence-band top, at a charge of 0. Methods can differ by half an eV or more on such a carrier, even on one structure.", "No starting structure put a second hole into the first one's distortion, so a state with two may lie lower than any here, which would deepen its level or add one.", "The charge 0 is stable by only 0.04 eV, which is within this method's error, so it may not be stable at all. In the study in r²SCAN, the last hole at a charge of +1 is bound hardly more deeply, if at all, than one that traps itself in the perfect crystal, which gains 0.62 eV with its self-interaction avoided. So it may belong or pass to the host, and that charge may not be stable."]}, "run_times": {"this_property": ["Our DFT code, r²SCAN DFPT permittivity and Born charges with their ground state (72 atoms, 20 k-points, further k-points of its own for the field's response): 5.1 min on 16 vCPUs (Intel Xeon).", "Our DFT code, RPA@r²SCAN dielectric matrix at one q-point with its ground state (72 atoms, 2 k-points, 3,815 empty bands, 100 eV screening cutoff): 13 min on 16 vCPUs (Intel Xeon).", "Our DFT code, DD-RSH-CAM single point (72 atoms, 6 k-points): 4.5 min on 32 vCPUs (Intel Xeon).", "Our DFT code, DD-RSH-CAM's screened stand-in single point with band energies (72 atoms, 6 k-points, bands at 1 k-point): 7.2 min on 32 vCPUs (Intel Xeon).", "Our DFT code, r²SCAN single point (72 atoms, 12 k-points): 20 s on 16 vCPUs (Intel Xeon).", "Our DFT code, HSE06 single point with band energies (72 atoms, 6 k-points, bands at 1 k-point): 4.4 min on 32 vCPUs (Intel Xeon).", "Our DFT code, r²SCAN single point with band energies (72 atoms, 24 k-points, bands at 4 k-points): 16 s on 16 vCPUs (AMD EPYC).", "Our DFT code, r²SCAN DFPT Γ-point phonons, permittivity and Born charges with their ground state (72 atoms, 20 k-points, further k-points of its own for the field's response): 19 min on 16 vCPUs (Intel Xeon).", "pydefect, finite-size charge corrections, 21 runs: 2 to 4 s each on 4 vCPUs, summing to 48 s.", "Its runs, timed or not, include those on the perfect crystal, and the semilocal search for the defect's structures."]}}